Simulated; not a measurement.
{"formula": "Cu3Pt3Te8", "space_group": "R-3m", "property": "orbital make-up of the electronic states", "method": {"name": "r²SCAN+rVV10, with Löwdin's projections of the states", "program": "our DFT code", "known_error": "In our tests on 61 crystals, our DFT code and VASP agreed within 0.05 eV on a centre and 1 point on a share nine times in ten, but another choice of orbitals often changes a share by 10 to 60% of itself, and typically moves a centre by 0.1 eV, or by 0.3 for an early metal's d and 0.7 for a metal's p."}, "notes": ["Our DFT code projects the states on free atoms' orbitals, made orthogonal by Löwdin's method, and our own script averages over energy, so counts and shares are approximate.", "A shell's centre is the mean energy of the middle 80% of its filled states, over all its element's atoms, and its marks are the means around their 10% and 90% points. Its count includes its share of the bonds, so a formally empty shell has one too.", "Energies are from the Fermi level, and states are counted down to −12 eV, or −17 for Te 5s and Te 5p. A shell may have gaps between its marks, so its centre is a mean and needn't be a level. Weight in a distant band can pull a mark far out, and the centre too.", "Densities of states are of both spins, and are converged to about 5%, except beside narrow peaks and in dips. Those at the Fermi level are averaged over about 0.1 eV, so beside a steep edge they take in its tail.", "The rest of the states lies in shells that aren't named, such as most elements' outer s, or in no orbital, as between the atoms. Most metals' empty p shells aren't projected on, so their neighbours' counts and shares take in part of that weight.", "These states are calculated without spin–orbit coupling, which would split Pt 5d and Te 5p."], "structure": {"cell": {"a": 7.947, "c": 18.743}, "sites": [["Cu", "3a", 0, 0, 0], ["Cu", "6c", 0, 0, 0.3845], ["Pt", "9d", 0.5, 0, 0.5], ["Te", "6c", 0, 0, 0.242], ["Te", "18h", 0.155, 0.845, 0.0854]], "relaxed_in": "r²SCAN+rVV10", "starting_structure": "a calculated one from the Alexandria database"}, "values": {"filled_shells": {"Cu 3d": {"electrons_per_atom": 9.7, "centre_eV": -3.04, "lower_mark_eV": -4.2, "upper_mark_eV": -1.9}, "Pt 5d": {"electrons_per_atom": 8.8, "centre_eV": -4.31, "lower_mark_eV": -5.9, "upper_mark_eV": -2.5}, "Te 5s": {"electrons_per_atom": 1.8, "centre_eV": -11.98, "lower_mark_eV": -13.1, "upper_mark_eV": -7.3}, "Te 5p": {"electrons_per_atom": 4.3, "centre_eV": -3.69, "lower_mark_eV": -6.3, "upper_mark_eV": -0.8}}, "states_at_the_fermi_level_per_eV_per_atom": 0.53, "mean_states_per_eV_per_atom_in_ranges_from_the_fermi_level": {"−1.5 to 0 eV": 0.42, "−0.3 to 0 eV": 0.5, "0 to 0.3 eV": 0.51, "0 to 1.5 eV": 0.47}, "shares_at_the_fermi_level_percent": {"Te 5p": 65, "Cu 3d": 13, "Pt 5d": 13, "Te 5s": 4, "the rest": 5}, "states_at_the_fermi_level_per_eV_per_atom_of_its_element": {"Cu 3d": 0.32, "Pt 5d": 0.32, "Te 5s": 0.033, "Te 5p": 0.59}}, "ground_state": {"method": "r²SCAN+rVV10", "program": "our DFT code", "energy_above_hull_meV_per_atom": 66, "magnetic_order": "none"}, "notes_on_the_results": {"notes": ["Within 1.5 eV of the Fermi level the density of states, per eV and atom and averaged over about 0.1 eV, is highest (0.62) at the lower end of that range. Within 1.5 eV of the Fermi level it is lowest (0.19) at −1.20 eV."]}, "run_times": {"this_property": ["Our DFT code, r²SCAN+rVV10 single point with density of states (14 atoms, 6×6×6 k-mesh, 10×10×10 k-mesh for the density of states): 54 s on 16 vCPUs (Intel Xeon)."]}}